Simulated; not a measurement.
{"material": "amorphous Zn₀.₇Sc₀.₃O₁.₁₅ on 4H-SiC", "family": "amorphous insulators on GaN and silicon carbide", "design": {"channel": "4H-SiC", "host": "Zn", "guest": "Sc", "share": 0.3, "nitrogen": 0}, "what": "band alignment of amorphous Zn₀.₇Sc₀.₃O₁.₁₅ on 4H-SiC(0001)", "method": "The line-up is the mean of 10 stacks in r²SCAN, and the insulator's edges are the median of 6 vibrating cells in dielectric-dependent PBE0. All were quenched with the learned potential PET-MAD. The channel's edges are HSE06's, with spin–orbit coupling. The code is our DFT code, but for the channel's lattice and spin–orbit shift and the permittivity, which are VASP's. The interfaces are abrupt, with no interlayer. A stack has a gap if r²SCAN gives it over 0.3 eV at its one k-point. The others are averaged in, and the barriers are unsound if they are the majority. The optical permittivity is from r²SCAN in VASP.", "check_against_measurements": {"summary": "Barriers for holes were compared with 18 photoemission values from three groups, mostly of simple oxides on GaN. A change of insulator within one group's values was 0.63 eV off, against 1.03 eV for predicting no change, but among the metal oxides alone it was hardly better than predicting no change. Barriers for electrons failed the same check (1.6 eV off, no better than no change), and oxynitrides, the interface's own dipole and the other properties are unchecked.", "properties": {"barrier for holes": {"bar": "missed, with an error in a change of 0.63 eV, where 0.5 was allowed and predicting no change gives 1.03", "least_change_taken_as_resolved": "0.65 eV"}}, "failed": {"barrier for electrons": "an error in a change of 1.63 eV, against a bar of 0.50 and 1.60 for predicting no change"}}, "known_limit": "Against 12 measured cases on GaN and SiC, ten of this method's conduction edges were within about 0.8 eV, as often high as low. MgO's was about 3 eV too low, and that of an oxide of Al and Ti 1.5 eV too high. So a change in the barrier for electrons between insulators was no better than predicting none.", "caveats": ["By our own rule, a cell is partly crystallised if its cations' strongest Bragg peak is over half a perfect crystal's. Glassy ones have 0.15 to 0.4 of it, and some lie between.", "The hybrid's gaps of these glasses can miss those of real films by about 2 eV either way. Silica's is 9.9 eV against a measured 8.9 (Afanas'ev and Stesmans, 2000), and MgO's barriers on GaN are 2.3 eV for holes and 0.1 for electrons, against a measured 1.2 and 2.8 (Supardan and colleagues, 2019)."], "percent_of_stacks_with_a_gap": 100.0, "channel_gap_ev": 3.137, "values": {"electron_barrier_ev": -1.008, "hole_barrier_ev": 1.868, "insulator_gap_ev": 3.997, "density_g_cm3": 4.832, "optical_permittivity": 4.061}, "standard_errors_of_sampling": {"electron_barrier_ev": 0.08, "hole_barrier_ev": 0.083, "insulator_gap_ev": 0.064, "density_g_cm3": 0.04, "optical_permittivity": 0.034}, "partly_crystallised_but_counted_with_the_rest": {"stacks": "0 of 10", "cells_of_the_glass": "0 of 6"}, "definitions": "The barrier for holes is the channel's valence edge less the insulator's, and that for electrons is the insulator's conduction edge less the channel's. By our own rule, the glass's valence edge passes over one filled level for every 20 anions, which in oxides usually puts it 0.2 to 0.7 eV under the highest, and with nitrogen can put it further. Its conduction edge passes over up to as many empty levels that are spread over fewer than ten atoms.", "run_times": ["r²SCAN and HSE06 on the channel's crystal in our DFT code (8 atoms): 8 s on 16 vCPUs (Intel Xeon).", "melt, quench and vibrations of the glass with PET-MAD, 6 runs (129 atoms): 2,349 to 2,525 s each on 4 vCPUs (AMD EPYC).", "r²SCAN relaxation of the glass in our DFT code, 6 runs (129 atoms): 140 to 908 s each on 16 vCPUs (AMD EPYC, Intel Xeon).", "levels of the glass in our DFT code, once with HSE06 and twice with dielectric-dependent PBE0, 6 runs (129 atoms): 448 to 1,075 s each on 16 vCPUs (AMD EPYC, Intel Xeon).", "melt and quench of the insulator on the channel with PET-MAD, 10 runs (296 atoms): 788 to 2,627 s each on 16 vCPUs (AMD EPYC, Intel Xeon).", "r²SCAN relaxation of the stack in our DFT code, 10 runs (392 atoms): 225 to 623 s each on 16 vCPUs (AMD EPYC, Intel Xeon)."]}